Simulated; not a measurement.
{"formula": "Hf2SbSe2", "space_group": "R-3m", "property": "Mössbauer parameters", "of": {"nucleus": "121Sb"}, "method": {"name": "r²SCAN+rVV10", "program": "dft", "known_error": "In our tests its isomer shifts missed 16 measured ones by 0.5 mm/s on average, and its quadrupole couplings missed 83 measured ones of various elements, three of them Sb's, by 10% in the median."}, "notes": ["The parameters are for atoms at rest. Velocities are for the γ ray of 37.13 keV. The coupling is eQVzz, for the ground level's tabulated quadrupole moment Q of −543 mb (Stone, IAEA, INDC(NDS)-0833, 2021).", "The isomer shift is against InSb, from the density at the nucleus by a straight line that is fitted to the measured shifts of 16 sites. In our tests that line put InSb itself at +0.47 mm/s, and not at zero. How well it ranks similar crystals hasn't been tested.", "Spin–orbit coupling is left out, which can move the gradients at and beside Hf and Sb. In our tests it moved some heavy elements' by next to nothing, and Bi's in Bi₂Se₃ by over half."], "values": {"sites": {"Sb": {"isomer_shift_mm_per_s": 1.91, "quadrupole_coupling_mm_per_s": 1.7, "Vzz_1e21_V_per_m2": -3.88, "asymmetry": 0, "Vzz_axis": "along c"}}}, "structure": {"cell": {"a": 3.869, "c": 28.842}, "sites": [["Hf", "6c", 0, 0, 0.3964], ["Sb", "3a", 0, 0, 0], ["Se", "6c", 0, 0, 0.2195]], "relaxed_in": "r²SCAN+rVV10", "starting_structure": "a guess, made by putting other elements into a known structure and scaling its cell"}, "ground_state": {"method": "r²SCAN+rVV10", "program": "dft", "energy_above_hull_meV_per_atom": 131, "magnetic_order": "none"}, "notes_on_the_results": {"notes": ["By Löwdin's projections, Sb's valence shell holds 1.50 s and 3.88 p electrons, of which the p orbital along the axis of Vzz holds 1.32 electrons, and the two across it 1.28 each on average. These counts move charge from anions to cations, so they compare only between sites with like neighbours, and to about 0.03 electron. In our tests an imbalance of under 0.2 electron followed the gradient poorly. In a few test crystals an s electron was worth about −19 mm/s of shift, and a p electron +1."]}, "run_times": {"this_property": ["r²SCAN+rVV10 single point with electric field gradients, 2 runs (5 atoms): 7 s (3,888 k-points) and 10 s (2,000 k-points) on 16 vCPUs (AMD EPYC).", "r²SCAN+rVV10 single point (5 atoms, 784 k-points): 21 s on 4 vCPUs (AMD EPYC).", "Together these used 5.9 vCPU-minutes."]}}